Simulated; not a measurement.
{"formula": "PdCd2In", "space_group": "P6_3/mmc", "property": "orbital make-up of the electronic states", "method": {"name": "r²SCAN, with Löwdin's projections of the states", "program": "our DFT code", "known_error": "In our tests on 61 crystals, our DFT code and VASP agreed within 0.05 eV on a centre and 1 point on a share nine times in ten, but another choice of orbitals often changes a share by 10 to 60% of itself, and typically moves a centre by 0.1 eV, or by 0.3 for an early metal's d and 0.7 for a metal's p."}, "notes": ["Our DFT code projects the states on free atoms' orbitals, made orthogonal by Löwdin's method, and our own script averages over energy, so counts and shares are approximate.", "A shell's centre is the mean energy of the middle 80% of its filled states, over all its element's atoms, and its marks are the means around their 10% and 90% points. Its count includes its share of the bonds, so a formally empty shell has one too.", "In our tests against measurement (in arXiv:1505.05245 and arXiv:2007.11150), r²SCAN put the d states of Zn and Cd 1.6 to 3.2 eV too high.", "Energies are from the Fermi level, and states are counted down to −12 eV, or −17 for Cd 4d, In 5s and In 5p. A shell may have gaps between its marks, so its centre is a mean and needn't be a level. Weight in a distant band can pull a mark far out, and the centre too.", "Densities of states are of both spins, and are converged to about 5%, except beside narrow peaks and in dips. Those at the Fermi level are averaged over about 0.1 eV, so beside a steep edge they take in its tail.", "The rest of the states lies in shells that aren't named, such as most elements' outer s, or in no orbital, as between the atoms. Most metals' empty p shells aren't projected on, so their neighbours' counts and shares take in part of that weight.", "These states are calculated without spin–orbit coupling, which would split In 5p."], "values": {"filled_shells": {"Pd 4d": {"electrons_per_atom": 9.5, "centre_eV": -3.33, "lower_mark_eV": -4.5, "upper_mark_eV": -2.2}, "Cd 4d": {"electrons_per_atom": 10.0, "centre_eV": -9.3, "lower_mark_eV": -9.7, "upper_mark_eV": -8.8}, "In 5s": {"electrons_per_atom": 1.5, "centre_eV": -5.73, "lower_mark_eV": -8.9, "upper_mark_eV": -1.5}, "In 5p": {"electrons_per_atom": 2.7, "centre_eV": -3.05, "lower_mark_eV": -6.8, "upper_mark_eV": -0.5}}, "states_at_the_fermi_level_per_eV_per_atom": 0.25, "mean_states_per_eV_per_atom_in_ranges_from_the_fermi_level": {"−1.5 to 0 eV": 0.36, "−0.3 to 0 eV": 0.26, "0 to 0.3 eV": 0.24, "0 to 1.5 eV": 0.26}, "shares_at_the_fermi_level_percent": {"In 5p": 50, "Pd 4d": 13, "In 5s": 6, "Cd 4d": 1, "the rest": 30}, "states_at_the_fermi_level_per_eV_per_atom_of_its_element": {"Pd 4d": 0.13, "Cd 4d": 0.007, "In 5s": 0.058, "In 5p": 0.5}}, "structure": {"cell": {"a": 4.647, "c": 8.649}, "sites": [["Pd", "2c", "1/3", "2/3", 0.25], ["Cd", "4f", "1/3", "2/3", 0.5742], ["In", "2b", 0, 0, 0.25]], "relaxed_in": "r²SCAN", "starting_structure": "a calculated one from the Alexandria database"}, "ground_state": {"method": "r²SCAN", "program": "our DFT code", "energy_above_hull_meV_per_atom": 25, "magnetic_order": "none"}, "notes_on_the_results": {"notes": ["Within 1.5 eV of the Fermi level the density of states, per eV and atom and averaged over about 0.1 eV, is highest (0.43) at −1.25 eV. Within 1.5 eV of the Fermi level it is lowest (0.17) at +0.80 eV."]}, "run_times": {"this_property": ["Our DFT code, r²SCAN single point with density of states (8 atoms, 324 k-points, 2,048-point k-mesh for the density of states): 55 s on 4 vCPUs (Intel Xeon)."]}}